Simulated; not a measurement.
{"fragment": "H2O", "formula": "H2O", "covered_by": "PF3*, 3 in the cell, or 2.9 a nm²", "face": "Ir(111)", "about": "Part of a network of reactions for the thermal atomic layer deposition of Ir on itself. The slab was cut from the crystal at rev-vdW-DF2's lattice (a = 3.859 Å), and is 11.1 Å thick, with its lowest 67% of atoms held. In rev-vdW-DF2's tests of this slab with Cl, CO and an adatom, a finer k-mesh than the energies' moved an energy of adsorption by up to 0.02 eV (1.0%), a wider cell (where the site was the same) by 0.05 eV (2.3%), and more held layers by 0.06 eV (2.9%), where the percentages are of those energies' mean size.", "method": "Plane-wave PAW DFT in our DFT code. rev-vdW-DF2 made the structures and vibrations, from starts that learned potentials proposed, and r²SCAN+rVV10, optB88-vdW and RPBE are single points on those structures. optB88-vdW is close kin to rev-vdW-DF2, so their agreement shows little. RPBE has no dispersion, so it binds large fragments too weakly, to the slab and to each other. A star marks what is adsorbed. Energies are electronic, with no zero-point energy unless they say so. PET-MAD ran with D3 dispersion. The slab is Ir96, with its lowest 64 atoms held, in a cell of 1.03 nm² by 27.5 Å, with a dipole correction. Its k-mesh is 2×2 shifted for structures and 3×3 shifted for energies, which are extrapolated from a Gaussian smearing of 0.2 eV. Each energy had a search for lower electronic states. rev-vdW-DF2's also tested for a magnet, and the other methods have spin only where it found one. In a bond or a structure the slab's atoms are marked (s) and the layer's (l), and z is from the slab's highest atom under the layer alone. Atoms count as bonded within 1.22 times the sum of their covalent radii plus 0.1 Å, and hollows of different stacking aren't told apart. Wavenumbers are with the slab held still, so by the reduced mass the stretch of a bond to one of its atoms is too low, by up to about half where that atom is much the lighter. The layer is held still too, so the stretch of a heavy atom's bond to one of its light atoms can be several times too low. The layer's copies are spectators, and whatever the equation names is added to them. Every structure has that same count, which stay whole on the slab but are arranged anew, and its energy is taken against the layer alone, as its own search arranged it, which needn't be the lowest way. What is added can squeeze the spectators into the rest of a small cell, which can cost more than on a wide face at this coverage. Only a metal atom that is added, bare or in a complex, may bond to spectators, and not if one of its ligands is their like. Any other bond to one counts as another species, and so as another step. Whether such a layer would form, or last at a process's temperature, isn't tested here.", "the_layer_alone_in_rev-vdW-DF2": {"copies_by_their_bonds": {"P to 1 Ir": 3}}, "known_errors": ["Against 9 binding energies of H, O and small molecules on Ru, Rh and Ir, derived from measurements, the mean absolute error was 0.33 eV (29% of the mean size) in rev-vdW-DF2, 0.49 (43%) in r²SCAN+rVV10, 0.33 (29%) in optB88-vdW and 0.29 (25%) in RPBE. In rev-vdW-DF2, all of them were too strong. RPBE's error is mostly that of NH₃ and two alkanes, which it binds too weakly or not at all. In rev-vdW-DF2, 7 differences between them of over 0.2 eV (0.61 on average) were 25% off, and 100% had the right sign. So rev-vdW-DF2 missed our pass mark (0.2 eV and 25%, with differences under 50% off and 85% right in sign). Trends between faces are barely tested. No measured case had a halogen, a precursor or a large ligand, or was on Mo or a compound.", "That check is of clean faces. Among spectators only two values were checked, water's binding among O on Ru and CO's barrier to burning among O on Rh (with 0.44 of a layer, against the measured 0.5), and the mean absolute error was 0.18 eV (20% of the mean size) in rev-vdW-DF2, 0.33 (37%) in r²SCAN+rVV10, 0.18 (21%) in optB88-vdW and 0.27 (30%) in RPBE. These are too few for a pass.", "A lower arrangement may exist. A fragment that is no step's reactant has seldom had such a start.", "Of 161 random states and tops on covered faces, a search twice as long from another seed found one lower by over 0.1 eV for 29 (18%), by 1.12 eV at most, and only a higher one for 25. It found one for 1 of the 2 that had none.", "In 14 random cases with no spin in the narrower cells, VASP's r²SCAN+rVV10 gave the saddles' heights over their two ends within 0.008 eV of this program's on average (1.0% of their mean size), and 0.04 eV at worst."], "search": "The learned potential PET-MAD relaxed 72 starts, and then 32 changes to the lowest. Another learned potential relaxed the lowest again. DFT relaxed 5 of the proposed structures.", "reaction": "H2O(g) → H2O*", "its_energy_eV": {"covered": {"rev-vdW-DF2": -0.55, "r²SCAN+rVV10": -0.69, "optB88-vdW": -0.57, "RPBE": -0.09, "range": "0.60 eV, 126% of their mean size (0.14 eV without RPBE)", "signs": "agree"}, "clean": {"rev-vdW-DF2": -0.53, "r²SCAN+rVV10": -0.7, "optB88-vdW": -0.52, "RPBE": -0.08}}, "rise_from_the_clean_face_eV": {"rev-vdW-DF2": -0.02, "r²SCAN+rVV10": 0.01, "optB88-vdW": -0.04, "RPBE": -0.01, "range": "0.05 eV, of values near zero (0.05 eV without RPBE)", "signs": "too near zero to tell"}, "in_rev-vdW-DF2": {"bonded": "O to 1 Ir", "bonded_on_the_clean_face": "O to 1 Ir", "bonds_to_the_slab_Å": {"O1–Ir(s)": [2.3]}, "own_bonds_Å": {"O1–H2": 0.98, "O1–H3": 0.98}, "bader_charge_e": 0.1, "bader_charges_e": {"O1": -1.06, "H2": 0.59, "H3": 0.58}, "work_function_eV": {"the_layer_alone": 5.55, "with_it": 5.21}, "wavenumbers_cm-1": "101 110 128 229 567 610 1552 3530 3624", "to_the_nearest_spectators_Å": ["H2–F(l) 2.35", "H3–F(l) 3.20", "O1–F(l) 3.50"], "structure_Å": "O1 0.00 0.00 2.12; H2 0.80 -0.52 2.34; H3 0.22 0.93 2.34; Ir(s) -0.05 0.00 -0.18; F(l) 2.70 -1.79 2.89; F(l) 2.08 3.47 2.92; F(l) -3.10 1.41 2.91"}, "run_times": ["a search for a fragment's layers with the learned potential PET-MAD (128 atoms): 2,328 s on 16 vCPUs (AMD EPYC).", "anneals by molecular dynamics, and relaxations with a learned potential, and not DFT (108 atoms): 124 s on one shared H100.", "relaxations with a learned potential, and not DFT, 2 runs (108 to 111 atoms): 2 s each on one shared H100.", "rev-vdW-DF2 relaxation of a slab in our DFT code, 10 runs (108 to 111 atoms): 72 to 347 s each on 16 vCPUs (AMD EPYC, Intel Xeon).", "rev-vdW-DF2 single point on a slab in our DFT code, with a search for lower electronic states, 3 runs (108 to 111 atoms): 36 to 529 s each on 16 vCPUs (AMD EPYC).", "a search for a fragment's poses with the learned potential PET-MAD (99 atoms): 118 s on 16 vCPUs (AMD EPYC).", "a search for a fragment's poses among spectators with the learned potential PET-MAD (111 atoms): 403 s on 16 vCPUs (Intel Xeon).", "r²SCAN+rVV10 single point on a slab in our DFT code, with a search for lower electronic states, 2 runs (108 to 111 atoms): 253 to 279 s each on 16 vCPUs (AMD EPYC).", "optB88-vdW single point on a slab in our DFT code, with a search for lower electronic states, 2 runs (108 to 111 atoms): 64 to 220 s each on 16 vCPUs (AMD EPYC, Intel Xeon).", "RPBE single point on a slab in our DFT code, with a search for lower electronic states, 2 runs (108 to 111 atoms): 71 to 205 s each on 16 vCPUs (AMD EPYC, Intel Xeon).", "rev-vdW-DF2 force constants of an adsorbate by finite differences in our DFT code (111 atoms): 585 s on 16 vCPUs (Intel Xeon)."]}